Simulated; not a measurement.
{"formula": "C7H3N2O6Rb", "space_group": "C2/c", "property": "large polarons", "method": {"name": "r²SCAN+rVV10, by Fröhlich's model and Feynman's solution of it, from the band masses, the Born charges and the vibrations at Γ, with the response to a field in r²SCAN", "program": "dft", "known_error": "In our tests on six simple semiconductors and halides, the electrons' coupling lay within 20% of the value that follows from measurements in five (listed by Devreese, arXiv:cond-mat/0004497) and was half of it in CuCl (whose measured phonon we took from memory), and holes, edges of d or f bands and compounds of Pb, Bi or Po weren't tested."}, "notes": ["Masses are in electron masses, at the polar phonons' energy from each band edge, and α is the Fröhlich coupling. The model leaves out short-range forces, which can trap a carrier whatever its α.", "Here k is in the reciprocal vectors of the cell that is given.", "The remaining notes are on the crystal's structure and ground state.", "The gap in r²SCAN+rVV10 is typically 20 to 30% too narrow, by our tests."], "caution": "Some of these results are doubtful; see the notes after them.", "structure": {"cell": {"a": 10.058, "b": 18.461, "c": 7.391, "beta": 138.51}, "sites": [["Rb", "4e", 0, 0.0451, 0.25], ["C", "4e", 0, 0.6342, 0.25], ["C", "4e", 0, 0.7868, 0.25], ["C", "4e", 0, 0.869, 0.25], ["C", "8f", 0.0523, 0.251, 0.9592], ["C", "8f", 0.0542, 0.3262, 0.9568], ["O", "8f", 0.0128, 0.1006, 0.9145], ["O", "8f", 0.096, 0.4315, 0.1625], ["O", "8f", 0.2051, 0.3314, 0.3909], ["N", "8f", 0.1222, 0.366, 0.1857], ["H", "4e", 0, 0.5757, 0.25], ["H", "8f", 0.092, 0.222, 0.1218]], "relaxed_in": "r²SCAN+rVV10", "starting_structure": "a measured one from the Crystallography Open Database"}, "values": {"electron_frohlich_coupling": null, "electron_polaron_binding_meV": null, "electron_polaron_mass_m_e": null, "hole_frohlich_coupling": null, "hole_polaron_binding_meV": null, "hole_polaron_mass_m_e": null, "mean_longitudinal_polar_phonon_meV": null}, "ground_state": {"method": "r²SCAN+rVV10", "program": "dft", "energy_above_hull_meV_per_atom": 508, "magnetic_order": "none"}, "notes_on_the_results": {"notes": ["A polar vibration is so soft that the coupling depends on small errors in the forces. The lowest polar one lies at 30 cm⁻¹, and its kinetic energy is 58% O, 20% Rb, 11% N and 10% C. Adding (2.5 meV)² to the square of each vibration's energy changes the coupling by more than our limit of 8%.", "ε∞ is 2.68 and ε₀ is 4.04, and 1/ε∞ − 1/ε₀, as a mean over directions, is 0.130. The longitudinal polar modes that screen most lie between 4 and 169 meV. One mean stands for them only roughly. Of all this, only ε∞ counts as a value.", "Electrons, at Γ: the conductivity mass is 2.7, and α uses ⟨√m⟩² = 3.0. Summed over the polar modes, α is 6.54, and with a mean phonon of 22 meV the length √(ħ/2mω) is 7.6 Å. The polaron is bound by 164 meV, and its mass is 37. By direction and band, the masses run from about 1.5 to 5.0 or more, so one mass stands for them only roughly. The polaron's binding and mass are unsure, since so strongly coupled a carrier may well trap itself and hop, which a large polaron's model doesn't describe. None of these numbers for the electrons counts as a value, since they rest on that soft vibration.", "Holes, at the zone-boundary point k = (0, 1, 0): the conductivity mass is 42, and α uses ⟨√m⟩² = 67. Summed over the polar modes, α is 29.97, and with a mean phonon of 23 meV the length √(ħ/2mω) is 1.6 Å. The polaron is bound by 2210 meV, and its mass is 3700000. With the band's anisotropy, the coupling is taken to add to the polaron's mass as α = 46.18 would in a round band. By direction and band, the masses run from about 14 to 400 or more, so one mass stands for them only roughly. The polaron's binding and mass are unsure, since so strongly coupled a carrier may well trap itself and hop, which a large polaron's model doesn't describe. None of these numbers for the holes counts as a value, since they rest on that soft vibration.", "The lowest vibration at Γ, at 19 cm⁻¹, is too near zero to tell whether the crystal would distort.", "The remaining notes are on the crystal's structure and ground state.", "Its volume ends 6% smaller than in the measured structure from which it began."]}, "run_times": {"this_property": ["r²SCAN+rVV10 finite-difference Γ-point phonons with their ground state (38 atoms, 32 k-points): 12 min on 16 vCPUs (Intel Xeon).", "r²SCAN DFPT permittivity and Born charges with their ground state (38 atoms, 32 k-points, further k-points of its own for the field's response): 28 s on 16 vCPUs (AMD EPYC).", "r²SCAN+rVV10 single point with band energies, 2 runs (38 atoms, 24 k-points, bands at 105 k-points): 26 to 50 s each on 16 vCPUs (Intel Xeon).", "Together these used 3.7 vCPU-hours."]}}